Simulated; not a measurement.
{"formula": "SrSAt", "space_group": "C2/m", "property": "effective masses", "method": {"name": "r²SCAN+rVV10 without spin–orbit coupling or phonons, as the bare bands' conductivity masses, averaged over each edge's carriers at 300 K", "program": "The DFT code and BoltzTraP2 26.3.1", "known_error": "Without spin–orbit coupling, masses in compounds of Tl, Pb, Bi, Po or At can be far off, and in our tests on two lead chalcogenides were about four times the measured ones or more."}, "notes": ["The layers lie in the ab plane.", "A carrier's mass is the harmonic mean over directions.", "The distance to the next band is the least at one k-point, among the states within 0.1 eV of the edge.", "Spin–orbit coupling on its heavy atoms can change the masses markedly.", "Coordinates of k are in the reciprocal axes of the conventional cell.", "The remaining notes are on the crystal's structure and ground state.", "Nearly all the compounds of At from which the hull is built are copies of like elements' compounds, so a missing competing phase is likelier than usual.", "Spin–orbit coupling, left out unless a result names it, is strong in At. In our r²SCAN tests it raised four astatides' formation energies by 0.2 eV per At atom, lowered KAtF₄'s by as much, and narrowed the astatides' gaps by up to 0.9 eV.", "The gap in r²SCAN+rVV10 is typically 20 to 30% too narrow, by our tests.", "With spin–orbit coupling a gap in r²SCAN+rVV10 is usually too narrow, so it needn't be nearer the real one than the gap without."], "values": {"electron_mass_mₑ": 1.2, "electron_masses_by_direction_mₑ": {"at 19° from c": 0.62, "along b": 1.1, "at 19° from the normal to the bc plane": 13}, "electron_mass_within_layers_mₑ": 1.4, "electron_density_of_states_mass_mₑ": 2.8, "effective_density_of_conduction_states_at_300_K_per_cm3": 1.2e+20, "conduction_bottom_at": "near k = (0.35, 0, −0.26)", "distance_to_the_next_conduction_band_eV": 0.72, "hole_mass_mₑ": 1.1, "hole_masses_by_direction_mₑ": {"at 4° from the normal to the ab plane": 0.69, "along b": 1.4, "at 4° from a": 1.4}, "hole_mass_within_layers_mₑ": 1.4, "hole_density_of_states_mass_mₑ": 2.6, "effective_density_of_valence_states_at_300_K_per_cm3": 1e+20, "valence_top_at": "zone-boundary point k = (0.5, 0.5, −0.5)", "distance_to_the_next_valence_band_eV": 0.19}, "structure": {"cell": {"a": 7.789, "b": 5.206, "c": 11.252, "beta": 104.46}, "sites": [["Sr", "4i", 0.1681, 0, 0.3247], ["S", "4i", 0.4377, 0, 0.5747], ["At", "4i", 0.2568, 0, 0.8482]], "relaxed_in": "r²SCAN+rVV10", "starting_structure": "a guess, made by putting other elements into another crystal's structure, with its cell estimated from like compounds, by learned potentials and a fit to DFT's volumes"}, "ground_state": {"method": "r²SCAN+rVV10", "program": "dft", "energy_above_hull_meV_per_atom": 27, "magnetic_order": "none"}, "run_times": {"this_property": ["r²SCAN+rVV10 single point with band energies, 3 runs (6 atoms, 42 k-points): from 19 s (bands at 1 k-point) to 41 s (bands at 70 k-points) on 4 vCPUs (Intel Xeon), summing to 89 s.", "r²SCAN+rVV10 single point with band energies, 4 runs (6 atoms, 42 k-points): from 10 s (bands at 280 k-points) to 22 s (bands at 250 k-points) on 16 vCPUs (Intel Xeon), summing to 71 s.", "BoltzTraP2, band interpolation and Boltzmann transport (6 atoms, 5 bands, 603 irreducible k-points): 26 s on 4 vCPUs (AMD EPYC).", "Together these used 27 vCPU-minutes."]}}